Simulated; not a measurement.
{"formula": "Ca2LaCBi", "space_group": "P4/mmm", "property": "plasma frequency and Fermi velocity", "method": {"name": "r²SCAN+rVV10", "program": "The DFT code and BoltzTraP2 26.3.1", "known_error": "In our tests on 28 metals, its plasma frequencies missed the measured ones by 13% in the median and were mostly too high, most of all in the magnets Fe and FeSn, at 1.7 and 2.6 times the measured."}, "notes": ["BoltzTraP2 interpolated the bands from 150 irreducible k-points. The sums over the Fermi surface are at 300 K, without spin–orbit coupling. The plasma frequency is Drude's, unscreened. All electrons are taken to have one mean free path λ, which isn't calculated. Correlations that make electrons heavier are left out."], "structure": {"cell": {"a": 5.049, "c": 5.109}, "sites": [["Ca", "2e", 0, 0.5, 0.5], ["La", "1a", 0, 0, 0], ["C", "1b", 0, 0, 0.5], ["Bi", "1c", 0.5, 0.5, 0]], "relaxed_in": "r²SCAN+rVV10", "starting_structure": "a calculated one from the Alexandria database"}, "values": {"plasma_frequency_eV": 2.52, "rms_fermi_velocity_1e5_m_per_s": 4.41, "resistivity_times_mean_free_path_1e-16_ohm_m2": 37.1, "lowest_plasma_frequency_eV": 2.16, "highest_plasma_frequency_eV": 3.13, "resistivity_times_mean_free_path_along_best_axis_1e-16_ohm_m2": 22.2, "resistivity_times_mean_free_path_along_worst_axis_1e-16_ohm_m2": 55.7}, "ground_state": {"method": "r²SCAN+rVV10", "program": "dft", "energy_above_hull_meV_per_atom": 30, "magnetic_order": "none"}, "notes_on_the_results": {"notes": ["The plasma frequency is 2.16 eV in the ab plane and 3.13 along c, with a root mean square of 2.52. On their own k-mesh, these sums have 0.33 states per eV and atom at the Fermi level.", "The resistivity times λ is 55.7 × 10⁻¹⁶ Ω m² in the ab plane and 22.2 along c, with a harmonic mean of 37.1."]}, "run_times": {"this_property": ["r²SCAN+rVV10 single point with band energies, 2 runs (5 atoms, 320 k-points): 8 s (bands at 70 k-points) and 10 s (bands at 150 k-points) on 4 vCPUs (AMD EPYC).", "r²SCAN+rVV10 single point with band energies (5 atoms, 320 k-points, bands at 320 k-points): 6 s on 16 vCPUs (Intel Xeon).", "BoltzTraP2, band interpolation and Boltzmann transport, 2 runs (5 atoms, 5 bands): 6 s (70 irreducible k-points) and 6 s (150 irreducible k-points) on 4 vCPUs (AMD EPYC).", "Together these used 3.6 vCPU-minutes."]}}